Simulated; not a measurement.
{"step": "IrCp(CO)2* → IrCp(CO)* + CO*", "abbreviations": {"Cp": "cyclopentadienyl, C5H5"}, "face": "IrSi(011)", "about": "Part of a network of reactions for the thermal atomic layer deposition of IrSi on itself. The slab was cut from the crystal at rev-vdW-DF2's lattice (a = 5.556, b = 3.295, c = 6.265 Å), and is 7.4 Å thick, with its lowest 50% of atoms held and Si outermost. In rev-vdW-DF2 it had the lowest surface energy, by only 1 to 3%, of 38 endings of 9 low-index faces that aren't polar, each in its smallest cell, at chemical potentials midway between those of the film's equilibria with its two neighbouring solids. In rev-vdW-DF2's tests of this slab with Cl, CO and an adatom, a finer k-mesh than the energies' moved an energy of adsorption by up to 0.03 eV (1.6%), and more held layers by 0.07 eV (4.1%), where the percentages are of those energies' mean size.", "method": "Plane-wave PAW DFT in our DFT code. rev-vdW-DF2 made the structures and vibrations, from starts that learned potentials proposed, and r²SCAN+rVV10, optB88-vdW and RPBE are single points on those structures. optB88-vdW is close kin to rev-vdW-DF2, so their agreement shows little, and RPBE has no dispersion, so it binds large fragments too weakly. A star marks what is adsorbed. Each fragment is alone in its cell on a clean face, where a film that grows is crowded and rough. Energies are electronic, with no zero-point energy unless they say so. The slab is Ir48Si48, with its lowest 48 atoms held, in a cell of 1.57 nm² by 25 Å, with a dipole correction. Its k-mesh is 2×2 shifted for structures and 2×2 shifted for energies, which are extrapolated from a Gaussian smearing of 0.2 eV. Each energy had a search for lower electronic states. rev-vdW-DF2's also tested for a magnet, and the other methods have spin only where it found one. Wavenumbers are with the slab held still, so by the reduced mass the stretch of a bond to one of its atoms is too low, by up to about half where that atom is much the lighter. Reactants and products are each at their lowest found, and apart, from runs that aren't among those timed here. For a metal complex that any cycle doses, a whole silane, H2, O2, O3 and N2O, that is only among the forms in which it lands from the gas. Free molecules and solids were relaxed in rev-vdW-DF2 too, in cells and meshes of their own, and each method has one cutoff for them and the slab. Atoms count as bonded within 1.22 times the sum of their covalent radii plus 0.1 Å, and hollows of different stacking aren't told apart.", "search": "The learned potential PET-MAD began 18 scans and 40 guesses with the bonds half made, and refined the lowest, which it also tried at 24 other places. Another learned potential climbed from 32 copies of the lowest tops. DFT tried 2 of the lowest paths, and a lower one may exist. Moves between sites and conformers are taken to be faster than the step. One calculator jumped between all these structures, which is the likely cause of any warning on its trajectory's energy.", "known_errors": ["Against 15 barriers of small molecules on Ru, Rh, Ir and NiAl, derived from measurements (three are those of functionals that match molecular beams, one of them RPBE), the mean absolute error was 0.41 eV (46% of the mean size) in rev-vdW-DF2, 0.50 (55%) in r²SCAN+rVV10, 0.35 (39%) in optB88-vdW and 0.16 (18%) in RPBE. On average rev-vdW-DF2 put the 7 from the gas 0.56 eV (77%) too low, the 5 splittings on the surface 0.29 eV (31%) too low and the 3 recombinations 0.28 eV (22%) too high. In rev-vdW-DF2, 29 differences between them of over 0.2 eV (0.87 on average) were 58% off, and 86% had the right sign. So rev-vdW-DF2 missed our pass mark (0.2 eV and 25%, with differences under 50% off and 85% right in sign). RPBE met it. Trends between faces are barely tested. No measured case had a halogen, a precursor or a large ligand, or was on Mo or a silicide.", "In all 26 whole reactions that were checked against tabulated enthalpies (of metal halides, carbonyls and RuO₄), all four methods put the way from the gaseous precursor to the film too far uphill, by a mean 1.6 to 1.9 eV a molecule (47% to 57% of the mean size). Their spread doesn't show this error, and how it's shared among the steps is unknown.", "A random 162 steps were searched again on PET-MAD alone, about three times as hard and from another seed. In rev-vdW-DF2 its top was over 0.1 eV lower (about 14% of a typical barrier) in 24, and that much higher in 11. Only 10 of the lower ones were converged saddles that lead to the products, and those were at most 0.5 eV lower.", "As a test of the program alone, VASP made r²SCAN+rVV10 single points on the same structures for 1099 steps of smaller fragments without spin. Its barriers differed from our DFT code's by a mean 0.004 eV (0.6% of their mean size), and by at most 0.03."], "outcome": "The top is a saddle that was converged on DFT's forces, with a negative curvature along its mode. DFT relaxations from its two sides gave the structures before and after it. Those could stop at 0.05 eV/Å, so either may be a shelf and no true minimum.", "top_above_the_reactants_eV": {"rev-vdW-DF2": 0.37, "r²SCAN+rVV10": 0.58, "optB88-vdW": -0.01, "RPBE": -0.19, "range": "0.77 eV, 268% of their mean size (0.59 eV without RPBE)"}, "top_above_the_free_molecule_eV": {"rev-vdW-DF2": -2.06, "r²SCAN+rVV10": -2.48, "optB88-vdW": -2.04, "RPBE": -0.47, "range": "2.01 eV, 114% of their mean size (0.44 eV without RPBE)", "signs": "agree"}, "reaction_energy_eV": {"rev-vdW-DF2": -0.2, "r²SCAN+rVV10": 0.07, "optB88-vdW": -0.4, "RPBE": -0.32, "range": "0.47 eV, 190% of their mean size (0.47 eV without RPBE)", "signs": "differ"}, "rates": {"about": "By transition-state theory, at kT/h over the highest in free energy of the top and the two sides, with no tunnelling, diffusion or count of equivalent paths. Where two fragments meet, a constant is per site, and is to be multiplied by both coverages. The adsorbate's atoms vibrate harmonically on a rigid slab, with imaginary modes and those under 50 cm⁻¹ raised to that, which understates the entropy of what is loosely bound.", "°C": [200, 300, 400], "forward": {"rev-vdW-DF2_zero_point_change_to_the_top_eV": -0.01, "rev-vdW-DF2_prefactor_over_the_top_at_300_°C_per_s": "4.0e+14", "log10_rate_constant_per_s": {"rev-vdW-DF2": [10.7, 11.5, 12.0], "r²SCAN+rVV10": [8.3, 9.5, 10.4], "optB88-vdW": [13.0, 13.1, 13.1], "RPBE": [13.0, 13.1, 13.1], "range": [4.7, 3.6, 2.7], "range_without_RPBE": [4.7, 3.6, 2.7]}}, "backward": {"rev-vdW-DF2_zero_point_change_to_the_top_eV": -0.02, "rev-vdW-DF2_prefactor_over_the_top_at_300_°C_per_s": "3.9e+13", "log10_rate_constant_per_s": {"rev-vdW-DF2": [7.7, 8.8, 9.5], "r²SCAN+rVV10": [8.3, 9.3, 9.9], "optB88-vdW": [7.9, 8.6, 9.2], "RPBE": [8.7, 9.3, 9.7], "range": [1.0, 0.7, 0.7], "range_without_RPBE": [0.6, 0.7, 0.7]}}, "from_the_gas": {"about": "Of an ideal gas that is trapped at every collision, and then either leaves or takes this step, on 15 sites a nm².", "collisions_per_site_and_s_at_10_Pa": [4600.0, 4100.0, 3800.0], "log10_chance_per_collision": {"rev-vdW-DF2": [0.0, 0.0, 0.0], "r²SCAN+rVV10": [0.0, 0.0, 0.0], "optB88-vdW": [0.0, 0.0, 0.0], "RPBE": [-4.7, -5.1, -5.4], "range": [4.7, 5.1, 5.4], "range_without_RPBE": [0.0, 0.0, 0.0]}}}, "in_rev-vdW-DF2": {"apart": {"IrCp(CO)2*": "Ir to 2 Ir and 2 Si; C to 1 Si (×2); C to 1 Ir (×2); C to 1 Ir and 1 Si; O to 1 Si", "IrCp(CO)*": "Ir to 4 Ir and 2 Si; C to 1 Ir (×3)", "CO*": "C to 2 Ir"}, "along_the_path": {"before": {"eV_against_the_top_on_the_structures_mesh": -0.05, "parting_Ir1–C12_Å": 2.19, "bonded": "Ir to 2 Ir and 1 Si; C to 1 Si; C to 1 Ir"}, "top": {"eV_against_the_top_on_the_structures_mesh": 0.0, "parting_Ir1–C12_Å": 2.63, "bonded": "Ir to 2 Ir and 1 Si; C to 1 Si; C to 1 Ir"}, "after": {"eV_against_the_top_on_the_structures_mesh": -0.23, "parting_Ir1–C12_Å": 3.06, "bonded": "Ir to 2 Ir and 1 Si; C to 1 Si; C to 2 Ir"}}, "at_the_top": {"bonds_to_the_slab_Å": {"Ir1–Si(s)": [2.33], "Ir1–Ir(s)": [2.78, 2.8], "C6–Si(s)": [1.94], "C12–Ir(s)": [1.9]}, "own_bonds_Å": {"Ir1–C2": 2.26, "Ir1–C4": 2.25, "C2–C4": 1.43, "C4–C6": 1.5, "C6–C8": 1.48, "C2–C10": 1.45, "C8–C10": 1.36, "C12–O13": 1.17, "Ir1–C14": 1.84, "C14–O15": 1.16}, "bader_charge_e": -0.91, "bader_charges_e": {"Ir1": 0.01, "C2": -0.09, "C4": -0.08, "C6": -0.56, "C8": -0.03, "C10": -0.04, "C12": 0.87, "O13": -1.11, "C14": 0.95, "O15": -1.11}, "work_function_eV": {"clean": 4.95, "with_it": 4.66}, "d_band_centre_of_the_bonded_atoms_when_clean_eV": -2.11, "largest_move_of_a_slab_atom_Å": 0.4, "wavenumbers_cm-1": "72i 49 61 72 77 85 97 110 137 187 221 252 312 334 390 450 488 514 531 566 649 738 779 797 827 883 901 920 950 979 1030 1067 1093 1194 1255 1351 1361 1500 1890 1982 2928 3094 3099 3107 3127", "structure_Å": "Ir1 0.00 0.00 1.74; C2 -0.40 -1.42 3.46; H3 -0.03 -0.89 4.34; C4 -1.63 -1.15 2.79; H5 -2.37 -0.42 3.12; C6 -2.06 -2.42 2.10; H7 -3.06 -2.76 2.43; C8 -0.96 -3.38 2.39; H9 -0.94 -4.39 2.00; C10 0.02 -2.77 3.12; H11 0.95 -3.23 3.44; C12 2.40 0.97 1.31; O13 3.05 0.95 2.28; C14 0.10 1.33 3.01; O15 0.12 2.25 3.72; Ir(s) -0.40 -1.02 -0.84; Ir(s) 1.36 1.43 -0.21; Si(s) -1.17 1.20 0.12; Si(s) -2.29 -2.23 0.18"}}, "notes": ["In RPBE the top lies below the reactants or the products, so the barrier is only the rise to the higher of those."], "doubts": ["Some of these results are doubtful; see the notes after them."], "notes_on_the_results": {"doubts": ["IrCp(CO)2* has a ring that lies on the slab, and holds its Ir by only one carbon, so it's well on the way to splitting."]}, "run_times": ["a search for a fragment's poses with the learned potential PET-MAD (111 atoms): 1,292 s on 16 vCPUs (Intel Xeon).", "a search for a step's saddles with the learned potential PET-MAD (111 atoms): 2,076 s on 16 vCPUs (Intel Xeon).", "rev-vdW-DF2 search for a saddle and its ends in our DFT code, with the learned potential PET-MAD choosing the steps, 2 runs (111 atoms): 624 to 1,488 s each on 16 vCPUs (Intel Xeon).", "rev-vdW-DF2 relaxation of a slab in our DFT code (96 atoms): 55 s on 16 vCPUs (AMD EPYC).", "rev-vdW-DF2 single point on a slab in our DFT code, with a search for lower electronic states, 3 runs (96 to 111 atoms): 29 to 266 s each on 16 vCPUs (AMD EPYC).", "r²SCAN+rVV10 single point on a slab in our DFT code, with a search for lower electronic states, 2 runs (96 to 111 atoms): 116 to 178 s each on 16 vCPUs (AMD EPYC).", "optB88-vdW single point on a slab in our DFT code, with a search for lower electronic states, 2 runs (96 to 111 atoms): 31 to 47 s each on 16 vCPUs (AMD EPYC).", "RPBE single point on a slab in our DFT code, with a search for lower electronic states, 2 runs (96 to 111 atoms): 21 to 50 s each on 16 vCPUs (AMD EPYC, Intel Xeon).", "searches for saddles and their ends with a learned potential, and not DFT (111 atoms): 13 s on one shared H100.", "rev-vdW-DF2 force constants of an adsorbate by finite differences in our DFT code, 3 runs (111 atoms): 1,535 to 3,121 s each on 16 vCPUs (Intel Xeon)."]}